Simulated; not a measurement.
{"formula": "PtAs2", "space_group": "Pa-3", "property": "relaxed structure and ground state", "method": {"name": "BEEF-vdW", "program": "VASP 6.6.1", "in_general": "The crystal is relaxed with density functional theory in VASP, a plane-wave PAW code, using BEEF-vdW, a nonlocal van der Waals functional that was trained on molecules, solids and surfaces, with spin. DFT starts from a learned potential's guess (PET-MAD or PET-OMat) where that lies near the starting structure, and from the starting structure too where the guess goes far. A few collinear magnetic orders are tried wherever a moment survives, and the relaxation keeps the starting symmetry unless such an order lowers it. All this is at 0 K, for perfectly ordered crystals, without zero-point energy, spin–orbit coupling or a Hubbard U. VASP gives the energies, forces and stresses, and our own optimiser moves the atoms and the cell, with the stress corrected for the finite cutoff."}, "values": {"volume_Å3_per_atom": 18.95, "density_g_per_cm3": 10.07, "formation_energy_eV_per_atom": -0.424, "band_gap_eV": 0.0, "magnetic_order": "none"}, "structure": {"cell": {"a": 6.104}, "sites": [["Pt", "4a", 0, 0, 0], ["As", "8c", 0.384, 0.384, 0.384]], "relaxed_in": "BEEF-vdW", "starting_structure": "a measured one from the Crystallography Open Database", "before_relaxation": {"space_group": "Pa-3", "cell": {"a": 5.967}, "sites": [["Pt", "4a", 0, 0, 0], ["As", "8c", 0.383, 0.383, 0.383]]}}, "measured": ["Measured at an unlisted temperature: a = 5.967 Å (Stassen and Heyding, Canadian Journal of Chemistry, 1968; COD 9012408). The relaxed volume is 7.0% larger. In the measured cell, the relaxed fractional coordinates put every atom within 0.01 Å of its measured place."], "notes_on_the_results": {"notes": ["Relaxed PtAs₂: space group Pa-3, 12 atoms in the primitive cell, 18.95 Å³ per atom, 10.07 g/cm³", "Neighbours: Pt has 6 As at 2.55 Å [PtAs₆ octahedron, angles 86 to 94°]. As has 1 As at 2.45 Å and 3 Pt at 2.55 Å.", "Formation energy: −0.424 eV per atom, from fcc Pt (space group Fm-3m, ferromagnetic in BEEF-vdW, unlike the real metal) and grey As (space group R-3m).", "Magnetism: no moments. No lower state came from starting with parallel spins.", "Band gap (BEEF-vdW): none, as the valence and conduction bands overlap, by at least 0.06 eV. The density of states at the Fermi level, averaged over about 0.1 eV, is 0.02 per eV per atom."]}, "run_times": {"this_calculation": ["VASP, BEEF-vdW single point, 5 runs (12 atoms): from 38 s (108 k-points, light settings) to 1.7 min (250 k-points) on 16 vCPUs (AMD EPYC), summing to 5.8 min.", "The learned potential PET-OMat, finite-difference Hessian to precondition DFT's relaxation, 2 runs (12 atoms): 8 to 12 s each on 4 vCPUs.", "VASP, BEEF-vdW relaxation, 2 runs (12 atoms, 3 steps): 1.9 min (54 k-points) and 5.5 min (5×5×5 k-mesh) on 16 vCPUs (AMD EPYC).", "VASP, BEEF-vdW single point with band energies (12 atoms, 250 k-points, bands at 174 k-points): 7.4 min on 16 vCPUs (AMD EPYC).", "Together these used 5.5 vCPU-hours."]}}